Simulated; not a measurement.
{"material": "Ba2Nb5O9", "space_group": "P4/mmm (123)", "method": "Plane-wave PAW DFT in our DFT code, on a perfect, fully ordered crystal, which may really be disordered, or stable only at another pressure or temperature. The main method, r²SCAN, relaxed it at 0 K within its space group, and searched its primitive cell for a lower electronic or magnetic state. Its Fermi surface is in r²SCAN, PBEsol, LAK (the meta-GGA of Lebeda, Aschebrock and Kümmel), HSE06 and r²SCAN with spin–orbit coupling, all from that structure and any moments, with no further search. Spin–orbit coupling is left out unless it's named. The interpolated bands were cut into sheets at a row of energies, for a thermal mean at 295 K, and Chambers's formula was summed over the electrons' semiclassical orbits on them, without magnetic breakdown. Except in any section on phonons, the scattering isn't calculated. Every state is assumed to have either the same mean free path λ or the same relaxation time, whose size then cancels from the weak-field Hall coefficient. The Hall tensors for assumed scattering in r²SCAN, PBEsol, LAK, HSE06 and r²SCAN with spin–orbit coupling, at 295 and 0 K, and any bands' parts of them, come instead from further runs, in which our own code summed the weak-field limit of Chambers's formula over the sheets' triangles, with no orbits. Those sheets were cut at the usual accuracy.", "definitions": "The Hall tensor R is that of E = (R B) × J, and is negative for electrons. Its mean is a third of its trace. The Hall density is 1/|eR|, from that mean, and counts the carriers only for a single round pocket. ρλ is the resistivity times an equal path, and its mean is that of the mean conductivity. The Hall mobility is the size of the mean R over the mean resistivity, so in an anisotropic metal it mixes directions. It's left out where the anisotropy is extreme, or puts it above the mobility for every choice of axes. The ballistic conductance is per area of the named plane. x lies along a, y in the plane of a and b, and z at right angles to both.", "tests": "Our tests, as shares of a Hall tensor's largest component (or of 0.5e-10 m³/C, if that is more), for assumed scattering: in the main method, finer meshes and sheets moved about 4,000 metals' tensors at 0 K by a median 0.3%, about one in 100 by over 10%, and the worst by 56%. Our own sum over the triangles stands in for the orbits where the usual sheets failed, where ρλ differs over tenfold between directions, or where the tensors at 0 and 295 K lie very far apart. In PBEsol, VASP with BoltzTraP2 repeated 131 cells of up to 8 atoms within a median 2.5% for equal paths and 5% for equal times, though a tenth were over about 20% off, and the worst 73%. The finer settings moved the mean transverse magnetoresistance at 100 T nm by a median 0.3% of itself and up to 20%, where it's over 0.001%. HSE06's k-mesh is twice as coarse as the others', and neither it nor the phonons' meshes were tested.", "lab_check": "Our Hall coefficients missed their lab check, which was fixed beforehand for equal paths. In 15 nonmagnetic compounds at room temperature, two of them silicides and none an aluminide, the main method's differed from the measured ones by a median 59%, with one sign wrong, and 5 of 14 elements' signs were wrong too. For equal times the compounds' differed by 57%, with no sign wrong. With the phonons' own scattering they differed by 39%, with no sign wrong, in the 14 that gave a value. Most of the measurements are of films or were read off figures, and three doubtful ones were left out. Other studies of three of our worst misses, which we looked for only afterwards, differ from those used by up to tenfold and lie nearer to ours, so these figures may overstate our errors up to twofold.", "doubts": ["Some of these results are doubtful; see the notes after them."], "with_the_phonons'_scattering": "Its phonons weren't calculated, so its stability is unchecked too.", "Hall_coefficient_at_295_K_for_assumed_scattering_1e-10_m3_C": {"r²SCAN": {"equal_mean_free_paths": {"field along a": -2.97, "field along c": -4.09, "mean": -3.35}, "equal_relaxation_times": {"field along a": -6.78, "field along c": -3.3, "mean": -5.62}}, "PBEsol": {"equal_mean_free_paths": {"field along a": -2.97, "field along c": -4.71, "mean": -3.55}, "equal_relaxation_times": {"field along a": -6.37, "field along c": -3.8, "mean": -5.51}}, "LAK": {"equal_mean_free_paths": {"field along a": -3.05, "field along c": -4.31, "mean": -3.47}, "equal_relaxation_times": {"field along a": -7.14, "field along c": -3.04, "mean": -5.78}}, "HSE06": {"equal_mean_free_paths": {"field along a": -3.32, "field along c": -4.66, "mean": -3.77}, "equal_relaxation_times": {"field along a": -7.27, "field along c": -2.94, "mean": -5.83}}, "r²SCAN with spin–orbit coupling": {"equal_mean_free_paths": {"field along a": -2.99, "field along c": -4.1, "mean": -3.36}, "equal_relaxation_times": {"field along a": -6.62, "field along c": -3.25, "mean": -5.49}}}, "its_mean_for_equal_paths": {"sign": "All 5 methods with a value have it negative, though they share that assumption.", "range_across_methods_1e-10_m3_C": 0.42, "as_percent_of_their_mean_size": 12.0}, "from_that_mean": {"r²SCAN": {"sign": "as of electrons", "Hall_density_1e22_per_cm3": 1.87, "Hall_density_per_atom": 0.249, "Hall_mobility_for_each_nm_of_path_cm2_V_s": 1.11}, "PBEsol": {"sign": "as of electrons", "Hall_density_1e22_per_cm3": 1.76, "Hall_density_per_atom": 0.235, "Hall_mobility_for_each_nm_of_path_cm2_V_s": 1.25}, "LAK": {"sign": "as of electrons", "Hall_density_1e22_per_cm3": 1.8, "Hall_density_per_atom": 0.241, "Hall_mobility_for_each_nm_of_path_cm2_V_s": 1.11}, "HSE06": {"sign": "as of electrons", "Hall_density_1e22_per_cm3": 1.66, "Hall_density_per_atom": 0.221, "Hall_mobility_for_each_nm_of_path_cm2_V_s": 1.16}, "r²SCAN with spin–orbit coupling": {"sign": "as of electrons", "Hall_density_1e22_per_cm3": 1.86, "Hall_density_per_atom": 0.248, "Hall_mobility_for_each_nm_of_path_cm2_V_s": 1.11}}, "by_band_in_r²SCAN_for_equal_paths": {"about": "The bands near the Fermi level, upwards in energy, but for those with next to no part. Two that a screw axis sticks together on a face of the zone count as one.", "bands": [{"percent_of_the_conductivity": 21.0, "part_of_the_mean_Hall_coefficient_1e-10_m3_C": 0.742}, {"percent_of_the_conductivity": 38.7, "part_of_the_mean_Hall_coefficient_1e-10_m3_C": -2.59}, {"percent_of_the_conductivity": 24.2, "part_of_the_mean_Hall_coefficient_1e-10_m3_C": -0.748}, {"percent_of_the_conductivity": 16.1, "part_of_the_mean_Hall_coefficient_1e-10_m3_C": -0.745}]}, "magnetoresistance": {"about": "The rise of the resistivity in a field, in % and to no finer than 0.001, for equal paths. It depends only on the field times the path. A mean is over fields and currents along x, y and z. These values have no lab check.", "transverse_mean": {"r²SCAN": {"100 T nm": 0.73, "1000 T nm": 50.0}, "PBEsol": {"100 T nm": 0.87, "1000 T nm": 49.0}, "LAK": {"100 T nm": 0.68, "1000 T nm": 51.0}, "HSE06": {"100 T nm": 0.65, "1000 T nm": 52.0}, "r²SCAN with spin–orbit coupling": {"100 T nm": 0.69, "1000 T nm": 49.0}}, "longitudinal_mean": {"PBEsol": {"100 T nm": 0.1, "1000 T nm": 1.2}, "LAK": {"100 T nm": 0.024, "1000 T nm": 0.27}, "HSE06": {"100 T nm": 0.003, "1000 T nm": 0.082}, "r²SCAN with spin–orbit coupling": {"100 T nm": 0.036, "1000 T nm": 0.45}}, "in_r²SCAN_at_100_T_nm": {"field along x": {"current along x": 0.015, "current along y": 0.026, "current along z": 1.9}, "field along y": {"current along x": 0.026, "current along y": 0.015, "current along z": 1.9}, "field along z": {"current along x": 0.23, "current along y": 0.23}}}, "Fermi_surface": {"r²SCAN": {"rho_lambda_1e-16_ohm_m2": {"along a": 21.5, "along c": 164.0, "mean": 30.3}, "mean_speed_1e5_m_s": 5.86, "ballistic_conductance_1e15_S_m2": {"(001)": 0.0731, "(100)": 0.316, "(110)": 0.291, "(101)": 0.299, "(111)": 0.285}}, "PBEsol": {"rho_lambda_1e-16_ohm_m2": {"along a": 20.5, "along c": 120.0, "mean": 28.4}, "mean_speed_1e5_m_s": 5.71, "ballistic_conductance_1e15_S_m2": {"(001)": 0.0884, "(100)": 0.333, "(110)": 0.307, "(101)": 0.316, "(111)": 0.301}}, "LAK": {"rho_lambda_1e-16_ohm_m2": {"along a": 21.9, "along c": 206.0, "mean": 31.2}, "mean_speed_1e5_m_s": 5.78, "ballistic_conductance_1e15_S_m2": {"(001)": 0.0643, "(100)": 0.308, "(110)": 0.284, "(101)": 0.292, "(111)": 0.278}}, "HSE06": {"rho_lambda_1e-16_ohm_m2": {"along a": 22.6, "along c": 292.0, "mean": 32.6}, "mean_speed_1e5_m_s": 6.93, "ballistic_conductance_1e15_S_m2": {"(001)": 0.0534, "(100)": 0.297, "(110)": 0.273, "(101)": 0.281, "(111)": 0.266}}, "r²SCAN with spin–orbit coupling": {"rho_lambda_1e-16_ohm_m2": {"along a": 21.5, "along c": 165.0, "mean": 30.3}, "mean_speed_1e5_m_s": 5.84, "ballistic_conductance_1e15_S_m2": {"(001)": 0.0723, "(100)": 0.316, "(110)": 0.291, "(101)": 0.299, "(111)": 0.284}}}, "at_0_K": {"Hall_coefficient_1e-10_m3_C": {"r²SCAN": {"equal_mean_free_paths": {"field along a": -2.97, "field along c": -4.09, "mean": -3.34}, "equal_relaxation_times": {"field along a": -6.8, "field along c": -3.3, "mean": -5.63}}}, "largest_change_of_a_component_with_finer_meshes_and_sheets_in_r²SCAN": {"equal_mean_free_paths": {"1e-10_m3_C": 0.027, "percent_of_the_largest_component": 0.6}, "equal_relaxation_times": {"1e-10_m3_C": 0.027, "percent_of_the_largest_component": 0.4}}}, "copper_calculated_likewise": {"Hall_coefficient_at_295_K_1e-10_m3_C": {"with_the_phonons'_scattering": {"r²SCAN": -0.399, "PBEsol": -0.389, "RPBE": -0.477}, "equal_mean_free_paths": {"r²SCAN": -0.357, "PBEsol": -0.358, "LAK": -0.35, "HSE06": -0.375}, "equal_relaxation_times": {"r²SCAN": -0.452, "PBEsol": -0.453, "LAK": -0.444, "HSE06": -0.472}}, "transverse_magnetoresistance_at_100_T_nm_percent": {"r²SCAN": 0.027, "PBEsol": 0.027, "LAK": 0.027, "HSE06": 0.028}}, "structure_in_r²SCAN": {"conventional_cell": {"lengths_A": [4.1788, 4.1788, 12.2479], "angles_deg": [90.0, 90.0, 90.0]}, "primitive_vectors_A": [[4.1788, 0.0, 0.0], [0.0, 4.1788, 0.0], [0.0, 0.0, 12.2479]], "fractional_sites": [["Ba", 0.0, 0.0, 0.1681], ["Ba", 0.0, 0.0, 0.8319], ["Nb", 0.5, 0.5, 0.0], ["Nb", 0.0, 0.5, 0.5], ["Nb", 0.5, 0.0, 0.5], ["Nb", 0.5, 0.5, 0.337], ["Nb", 0.5, 0.5, 0.663], ["O", 0.0, 0.0, 0.5], ["O", 0.0, 0.5, 0.0], ["O", 0.5, 0.0, 0.0], ["O", 0.5, 0.5, 0.1607], ["O", 0.5, 0.5, 0.8393], ["O", 0.0, 0.5, 0.3273], ["O", 0.5, 0.0, 0.3273], ["O", 0.0, 0.5, 0.6727], ["O", 0.5, 0.0, 0.6727]]}, "notes_on_the_results": {"doubts": ["In r²SCAN its ρλ differs 7.6-fold between directions, so a polycrystal's Hall coefficient can lie far from this mean."]}, "run_times": ["r²SCAN relaxation of the crystal, with a search for lower electronic states, in our DFT code (16 atoms): 190 s on 32 vCPUs (Intel Xeon).", "r²SCAN Fermi sheets at 295 K, with their orbits in a magnetic field, in our DFT code (16 atoms): 134 s on 16 vCPUs (Intel Xeon).", "r²SCAN Fermi sheets at 0 K, with their orbits in a magnetic field, in our DFT code, 2 runs (16 atoms): 51 to 106 s each on 16 vCPUs (Intel Xeon).", "PBEsol Fermi sheets at 295 K, with their orbits in a magnetic field, in our DFT code (16 atoms): 47 s on 16 vCPUs (Intel Xeon).", "LAK Fermi sheets at 295 K, with their orbits in a magnetic field, in our DFT code (16 atoms): 36 s on 16 vCPUs (AMD EPYC).", "HSE06 Fermi sheets at 295 K, with their orbits in a magnetic field, in our DFT code (16 atoms): 397 s on 16 vCPUs (Intel Xeon).", "r²SCAN with spin–orbit coupling Fermi sheets at 295 K, with their orbits in a magnetic field, in our DFT code (16 atoms): 366 s on 16 vCPUs (Intel Xeon).", "r²SCAN Fermi sheets at 295 K, for the sum over their triangles, in our DFT code (16 atoms): 73 s on 16 vCPUs (AMD EPYC).", "PBEsol Fermi sheets at 295 K, for the sum over their triangles, in our DFT code (16 atoms): 97 s on 16 vCPUs (Intel Xeon).", "LAK Fermi sheets at 295 K, for the sum over their triangles, in our DFT code (16 atoms): 83 s on 16 vCPUs (AMD EPYC).", "HSE06 Fermi sheets at 295 K, for the sum over their triangles, in our DFT code (16 atoms): 824 s on 16 vCPUs (Intel Xeon).", "r²SCAN with spin–orbit coupling Fermi sheets at 295 K, for the sum over their triangles, in our DFT code (16 atoms): 223 s on 16 vCPUs (AMD EPYC).", "r²SCAN Fermi sheets at 0 K, for the sum over their triangles, in our DFT code (16 atoms): 121 s on 16 vCPUs (Intel Xeon)."]}